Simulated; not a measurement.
{"formula": "Rb2MgNiF6", "space_group": "P4/mmm", "property": "electric field gradients and quadrupole couplings", "method": {"name": "r²SCAN+U (U = 2.4 eV on Ni)", "program": "our DFT code", "known_error": "In our tests on 74 crystals, none a known magnet or with a U, 83 quadrupole couplings lay typically 10% from the measured ones, but small ones can be far off, and in four salts with nearly degenerate d orbitals Fe's Mössbauer splittings were mostly 1.6 to 3 times too large."}, "notes": ["The gradients are for atoms at rest. Vzz is the tensor's principal value of largest size. A coupling is the size of eQVzz/h, for the isotope's tabulated quadrupole moment Q (Stone, IAEA, INDC(NDS)-0833, 2021). A site's number counts its element's sites in the structure's order.", "The gradient at Ni is less sure than the known error says. In our repeats of gradients over 0.3 × 10²¹ V/m² that passed our other checks, our DFT code's and VASP's sizes differed by over a quarter at 17 of 48 sites of Ni and 12 of 44 of Ir, against 4% of all others.", "The gradients are those of the magnetic state, whose order, uneven filling of the orbitals or slight distortion can give a site a gradient or an asymmetry that the structure's symmetry forbids. Where it makes a site's atoms differ, the largest is given. An NQR line leaves out the hyperfine field of that order, which would split it.", "The remaining notes are on the crystal's structure and ground state.", "In our tests on five chlorides and bromides, the gap in r²SCAN with a U was up to 1.5 eV too narrow. We have tested no fluoride, whose gap may be several eV too narrow.", "r²SCAN+U can choose the wrong magnetic order, or give one to a crystal that really has none."], "values": {"sites": {"Rb": {"Vzz_1e21_V_per_m2": -0.083, "asymmetry": 0.55, "isotope": "87Rb", "quadrupole_coupling_size_MHz": 0.267, "highest_NQR_line_MHz": 0.14}, "Mg": {"Vzz_1e21_V_per_m2": 0.026, "asymmetry": 0.0, "Vzz_axis": "along c (towards a neighbouring F)", "isotope": "25Mg", "quadrupole_coupling_size_MHz": 0.126, "highest_NQR_line_MHz": 0.038}, "Ni": {"Vzz_1e21_V_per_m2": 0.066, "asymmetry": 0.0, "isotope": "61Ni", "quadrupole_coupling_size_MHz": 0.259, "highest_NQR_line_MHz": 0.13}, "F1": {"Vzz_1e21_V_per_m2": 5.61, "asymmetry": 0.0}, "F2": {"Vzz_1e21_V_per_m2": 11.4, "asymmetry": 0.0}, "F3": {"Vzz_1e21_V_per_m2": 8.39, "asymmetry": 0.0}}}, "structure": {"cell": {"a": 5.749, "c": 4.072}, "sites": [["Rb", "2e", 0, 0.5, 0.5], ["Mg", "1a", 0, 0, 0], ["Ni", "1c", 0.5, 0.5, 0], ["F", "1b", 0, 0, 0.5], ["F", "1d", 0.5, 0.5, 0.5], ["F", "4j", 0.2486, 0.2486, 0]], "relaxed_in": "r²SCAN+U (U = 2.4 eV on Ni)", "starting_structure": "a calculated one, made by putting other elements into a structure from the Materials Project or the Crystallography Open Database and relaxing it with the learned potential PET-OMat"}, "ground_state": {"method": "r²SCAN+U", "program": "our DFT code", "energy_above_hull_meV_per_atom": 1, "magnetic_order": "antiferromagnetic"}, "run_times": {"this_property": ["Our DFT code, r²SCAN+U single point with electric field gradients (20 atoms, 192 k-points, spin-polarised): 10 s on 16 vCPUs (AMD EPYC)."]}}